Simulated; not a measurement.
{"formula": "Zr5Pb3", "space_group": "P6_3/mcm", "property": "relaxed structure and ground state", "method": {"name": "SCAN", "program": "VASP 6.6.1", "in_general": "The crystal is relaxed with density functional theory in VASP, a plane-wave PAW code, using SCAN, a meta-GGA functional, with spin. DFT starts from a learned potential's guess (PET-MAD or PET-OMat) where that lies near the starting structure, and from the starting structure too where the guess goes far. A few collinear magnetic orders are tried wherever a moment survives, and the relaxation keeps the starting symmetry unless such an order lowers it. All this is at 0 K, for perfectly ordered crystals, without zero-point energy, spin–orbit coupling, a Hubbard U or long-range dispersion forces. VASP gives the energies, forces and stresses, and our own optimiser moves the atoms and the cell, with the stress corrected for the finite cutoff."}, "values": {"volume_Å3_per_atom": 23.4, "density_g_per_cm3": 9.56, "formation_energy_eV_per_atom": -0.504, "band_gap_eV": 0.0, "magnetic_order": "none"}, "structure": {"cell": {"a": 8.594, "c": 5.853}, "sites": [["Zr", "4d", "1/3", "2/3", 0], ["Zr", "6g", 0.2501, 0, 0.25], ["Pb", "6g", 0.6116, 0, 0.25]], "relaxed_in": "SCAN", "starting_structure": "a measured one from the Crystallography Open Database", "before_relaxation": {"space_group": "P6_3/mcm", "cell": {"a": 8.529, "c": 5.852}, "sites": [["Zr", "4d", "1/3", "2/3", 0], ["Zr", "6g", 0.25, 0, 0.25], ["Pb", "6g", 0.61, 0, 0.25]]}}, "measured": ["Measured at an unlisted temperature: a = 8.529 Å and c = 5.852 Å (Monatshefte für Chemie 84, 169, 1953; COD 1522609). The relaxed volume is 1.6% larger. In the measured cell, the relaxed fractional coordinates put every atom within 0.02 Å of its measured place."], "notes_on_the_results": {"notes": ["Relaxed Zr₅Pb₃: space group P6_3/mcm, 16 atoms in the primitive cell, 23.40 Å³ per atom, 9.56 g/cm³", "Neighbours: Zr1 has 8 Zr (2 at 2.93 and 6 at 3.59 Å) and 6 Pb at 3.04 Å. Zr2 has 5 Pb (2 at 2.93, 1 at 3.11 and 2 at 3.16 Å) and 10 Zr (4 at 3.59, 4 at 3.63 and 2 at 3.72 Å). Pb has 9 Zr at 2.93 to 3.16 Å and 2 Pb at 3.50 Å.", "Formation energy: −0.504 eV per atom, from ω-Zr (space group P6/mmm; SCAN puts this form 15 meV per atom lower than hcp Zr) and fcc Pb (space group Fm-3m).", "Magnetism: no moments. No lower state came from starting with parallel spins. The first, coarse run had moments, which died in the relaxation.", "Band gap (SCAN): none, so it is a metal. The density of states at the Fermi level, averaged over about 0.1 eV, is 0.56 per eV per atom."]}, "run_times": {"this_calculation": ["VASP, SCAN single point, 3 runs (16 atoms, light settings): from 8.9 min (96 k-points) to 27 min (96 k-points, spin-polarised) on 4 vCPUs (AMD EPYC), summing to 52 min.", "VASP, SCAN single point (16 atoms, 175 k-points): 9.6 min on 16 vCPUs (Intel Xeon).", "The learned potential PET-OMat, finite-difference Hessian to precondition DFT's relaxation, 3 runs (16 atoms): 8 to 10 s each on 4 vCPUs (AMD EPYC), summing to 28 s.", "VASP, SCAN relaxation, 3 runs (16 atoms): from 17 min to 47 min (both of those: 80 k-points, spin-polarised, 4 steps) on 16 vCPUs, summing to 82 min.", "VASP, SCAN single point with band energies (16 atoms, 175 k-points, bands at 47 k-points): 18 min on 16 vCPUs (AMD EPYC).", "Together these used 33 vCPU-hours."]}}